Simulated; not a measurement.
{"formula": "Sr3Ni2", "space_group": "Cmmm", "property": "orbital make-up of the electronic states", "method": {"name": "r²SCAN, with Löwdin's projections of the states", "program": "our DFT code", "known_error": "In our tests on 61 crystals, our DFT code and VASP agreed within 0.05 eV on a centre and 1 point on a share nine times in ten, but another choice of orbitals often changes a share by 10 to 60% of itself, and typically moves a centre by 0.1 eV, or by 0.3 for an early metal's d and 0.7 for a metal's p."}, "notes": ["Our DFT code projects the states on free atoms' orbitals, made orthogonal by Löwdin's method, and our own script averages over energy, so counts and shares are approximate.", "A shell's centre is the mean energy of the middle 80% of its filled states, over all its element's atoms, and its marks are the means around their 10% and 90% points. Its count includes its share of the bonds, so a formally empty shell has one too.", "Energies are from the Fermi level, and states are counted down to −12 eV. A shell may have gaps between its marks, so its centre is a mean and needn't be a level. Weight in a distant band can pull a mark far out, and the centre too.", "Densities of states are of both spins, and are converged to about 5%, except beside narrow peaks and in dips. Those at the Fermi level are averaged over about 0.1 eV, so beside a steep edge they take in its tail.", "The rest of the states lies in shells that aren't named, such as most elements' outer s, or in no orbital, as between the atoms. Most metals' empty p shells aren't projected on, so their neighbours' counts and shares take in part of that weight.", "The empty d shell of Sr is projected on for the shares, and not for the counts.", "The d shell of Sr is wide enough to take in part of the neighbours' states, so its weight at the Fermi level can be too high."], "caution": "The crystal's structure or ground state is in some doubt; see the notes after the results.", "structure": {"cell": {"a": 4.185, "b": 17.007, "c": 4.446}, "sites": [["Sr", "2a", 0, 0, 0], ["Sr", "4j", 0, 0.341, 0.5], ["Ni", "4i", 0, 0.2223, 0]], "relaxed_in": "r²SCAN", "starting_structure": "a calculated one from the Alexandria database"}, "values": {"filled_shells": {"Ni 3d": {"electrons_per_atom": 9.1, "centre_eV": -1.52, "lower_mark_eV": -2.4, "upper_mark_eV": -0.6}}, "states_at_the_fermi_level_per_eV_per_atom": 0.57, "mean_states_per_eV_per_atom_in_ranges_from_the_fermi_level": {"−1.5 to 0 eV": 1.62, "−0.3 to 0 eV": 0.67, "0 to 0.3 eV": 0.71, "0 to 1.5 eV": 0.94}, "shares_at_the_fermi_level_percent": {"Sr 4d": 42, "Ni 3d": 36, "the rest": 22}, "states_at_the_fermi_level_per_eV_per_atom_of_its_element": {"Sr 4d": 0.4, "Ni 3d": 0.52}}, "ground_state": {"method": "r²SCAN", "program": "our DFT code", "energy_above_hull_meV_per_atom": 88, "magnetic_order": "ferromagnetic", "kind_of_order_is_decided_in_this_method": false}, "notes_on_the_results": {"notes": ["Within 1.5 eV of the Fermi level the density of states, per eV and atom and averaged over about 0.1 eV, is highest (2.51) at −1.30 eV. It stays above half of that from −2.48 to −0.48 eV, which reaches beyond those 1.5 eV. Within 1.5 eV of the Fermi level it is lowest (0.56) at −0.05 eV.", "The remaining notes are on the crystal's structure and ground state.", "The magnetic order is undecided, since the lowest states are too close to rank with confidence. DFT often gives a metal weak moments that the real one lacks, so this one's may not be real."]}, "run_times": {"this_property": ["Our DFT code, r²SCAN single point with density of states, 2 runs (5 atoms, 648 k-points, 3,840-point k-mesh for the density of states, spin-polarised): 64 to 94 s each on 16 vCPUs (AMD EPYC).", "Of these, the runs added for the analysis of the shells (methods run: r²SCAN) used 25 vCPU-minutes.", "Of these, the runs added for the analysis of the Fermi level (methods run: r²SCAN) used 17 vCPU-minutes.", "A calculation may also rest on runs that weren't added for it."]}}